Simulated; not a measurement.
{"material": "6 layers of MoS₂, stacked as AbA BcB CaC AbA BcB AbA", "series": ["6 layers of MoS₂: the stacking changes"], "method": "Plane-wave PAW DFT in VASP, with static nuclei and a dipole correction, for a free-standing stack. It's relaxed in r²SCAN+rVV10 at 380 eV and 12×12 k-points, and again in each of rev-vdW-DF2, optB86b-vdW and LDA, on that method's own lattice. The lattice is the lone layer's. HSE06-D3(BJ) gives single points on the r²SCAN+rVV10 structures, at 350 eV and 6×6 k-points. Levels are generalised Kohn–Sham ones, on the mesh and the lines of symmetry, or for HSE06 on its mesh and at the main method's edges and valleys. Spin–orbit coupling is left out unless it's named, and starts with spin were tried in r²SCAN+rVV10. Each layer's type of structure is assumed, and it may never have been made in that form. The stacking is chosen, and keeps its threefold symmetry. It needn't be the lowest. The FFT grids are set by hand, so that compared runs share them, and VASP warns wherever one is under its accurate size.", "definitions": "A stacking's letters are its planes' sites from the bottom, with capitals for the anions and a space between layers. Two layers are parallel if the sites run the same way from the first plane of each to its second. The binding energy is against the layers alone on the same lattice, per area of one interface, and a spacing is between the facing planes of atoms. The potential's step is the electrostatic potential in the vacuum above less that below, and so is positive where the dipole points up. An electron's vacuum level is that much higher below than above. The polarisation is the dipole per area, which is ε₀ times the step. The moved electrons are those that cross the middle of a gap as the layers are put together.", "known_errors": ["Against measurements, r²SCAN+rVV10's mean absolute error, as a share of their mean, is 16% for the steps of BN's and four dichalcogenides' parallel stacks of 2 to 6 layers (chiefly Wang et al., arXiv:2108.07659, and Cao et al., arXiv:2407.20303; 14 values, mostly too low; 18% in changes between like cases, with 13 of 16 the right way; mark met); 0.3% for hexagonal layers' lattice constants, against their bulk crystals' (11 values, mostly too high; 2.2% in changes between like cases, with 53 of 53 the right way; mark met); 1.6% for the distances between layers' middles, against their bulk crystals' (13 values, mostly too high; 3.4% in changes between like cases, with 67 of 67 the right way; mark met). The marks are our own, and were set beforehand.", "r²SCAN+rVV10's steps are 10% off measured ones in bilayers and 20% in thicker stacks, for BN and dichalcogenides. It puts MoS₂'s above those of WS₂, MoSe₂ and WSe₂, where the one study of all four puts it lowest.", "The LDA has no long-range dispersion. Its binding energies in an early sample of bilayers differ from r²SCAN+rVV10's by 34% (144 cases, mostly below, and 50% at worst).", "Band edges and gaps weren't checked against measurements. These methods' gaps, HSE06's included, are usually under a free layer's quasiparticle gap."], "layers": [{"layer": "MoS₂", "structure": "trigonal prismatic (H)", "r²SCAN+rVV10": {"own_lattice_constant_A": 3.171, "strain_percent": 0.0, "size_of_its_own_step_V": 0.0}}], "each_layer_against_the_one_below": ["parallel", "parallel", "parallel", "parallel", "parallel"], "lattice_constant_A": {"r²SCAN+rVV10": 3.171, "rev-vdW-DF2": 3.163, "optB86b-vdW": 3.161, "LDA": 3.12}, "binding_energy_meV_per_A2": {"r²SCAN+rVV10": 22.18, "LDA": 12.57}, "spacings_from_the_bottom_A": {"r²SCAN+rVV10": [3.104, 3.094, 3.092, 3.094, 3.104], "rev-vdW-DF2": [3.016, 3.015, 3.015, 3.015, 3.016], "optB86b-vdW": [3.037, 3.035, 3.035, 3.035, 3.037], "LDA": [2.889, 2.894, 2.895, 2.894, 2.889]}, "potential's_step_mV": {"r²SCAN+rVV10": -168.8, "rev-vdW-DF2": -190.0, "optB86b-vdW": -178.3, "LDA": -249.5, "HSE06-D3(BJ)": -154.9}, "methods_agree_on_its_sign": "yes", "polarisation_pC_per_m": {"r²SCAN+rVV10": -1.495, "rev-vdW-DF2": -1.682, "optB86b-vdW": -1.579, "LDA": -2.209, "HSE06-D3(BJ)": -1.372}, "rise_of_the_mean_potential_at_the_atoms_from_each_layer_to_the_next_mV": {"r²SCAN+rVV10": [-46.6, -55.9, -56.4, -55.3, 45.4], "rev-vdW-DF2": [-53.1, -63.2, -63.4, -61.7, 51.3], "rev-vdW-DF2 with spin–orbit coupling": [-53.0, -63.2, -63.3, -61.6, 51.2], "optB86b-vdW": [-50.2, -59.3, -59.5, -57.9, 48.5], "LDA": [-68.9, -83.3, -83.2, -80.6, 66.3], "HSE06": [-43.1, -51.3, -51.8, -50.8, 42.1]}, "electrons_moved_up_across_each_gap_1e12_per_cm2": {"r²SCAN+rVV10": [1.67, 1.76, 1.77, 1.78, -1.68]}, "gap_eV": {"r²SCAN+rVV10": 0.956, "rev-vdW-DF2": 0.845, "rev-vdW-DF2 with spin–orbit coupling": 0.817, "optB86b-vdW": 0.887, "LDA": 0.671, "HSE06": 1.377}, "valence_and_conduction_edges_against_the_vacuum_above_eV": {"r²SCAN+rVV10": [-5.507, -4.552], "rev-vdW-DF2": [-5.511, -4.666], "rev-vdW-DF2 with spin–orbit coupling": [-5.508, -4.691], "optB86b-vdW": [-5.487, -4.6], "LDA": [-5.391, -4.72], "HSE06": [-5.746, -4.369]}, "their_places": {"r²SCAN+rVV10": ["Γ, with 0%, 3%, 13%, 35%, 39% and 9% on the layers from the bottom", "K, with 100%, 0%, 0%, 0%, 0% and 0% on the layers from the bottom"], "rev-vdW-DF2 with spin–orbit coupling": ["Γ, with 0%, 2%, 11%, 34%, 42% and 10% on the layers from the bottom", "0.56 of the way from Γ to K, with 30%, 39%, 22%, 7%, 2% and 0% on the layers from the bottom"], "HSE06": ["Γ, with 0%, 3%, 15%, 36%, 37% and 9% on the layers from the bottom", "K, with 100%, 0%, 0%, 0%, 0% and 0% on the layers from the bottom"]}, "r²SCAN+rVV10_structure": {"cell_A": [[2.7463, -1.5856, 0.0], [2.7463, 1.5856, 0.0], [0.0, 0.0, 49.0]], "fractional_positions": {"S": "0.0000 0.0000 0.1511; 0.0000 0.0000 0.2147; 0.3333 0.3333 0.2781; 0.3333 0.3333 0.3417; 0.6667 0.6667 0.4048; 0.6667 0.6667 0.4684; 0.0000 0.0000 0.5316; 0.0000 0.0000 0.5952; 0.3333 0.3333 0.6583; 0.3333 0.3333 0.7219; 0.0000 0.0000 0.7853; 0.0000 0.0000 0.8489", "Mo": "0.3333 0.3333 0.1829; 0.6667 0.6667 0.3099; 0.0000 0.0000 0.4366; 0.3333 0.3333 0.5633; 0.6667 0.6667 0.6901; 0.3333 0.3333 0.8171"}}, "run_times": ["r²SCAN+rVV10 relaxation in VASP, 3 runs (3 atoms): 91 to 181 s each on 8 vCPUs (AMD EPYC).", "r²SCAN+rVV10 relaxation in VASP (18 atoms): 1,111 s on 16 vCPUs (AMD EPYC).", "r²SCAN+rVV10 single point and bands in VASP (18 atoms): 626 s on 32 vCPUs (AMD EPYC).", "rev-vdW-DF2 relaxation in VASP, 2 runs (3 atoms): 71 to 110 s each on 8 vCPUs (AMD EPYC).", "rev-vdW-DF2 relaxation in VASP (18 atoms): 502 s on 16 vCPUs (AMD EPYC).", "rev-vdW-DF2 single point and bands in VASP (18 atoms): 215 s on 32 vCPUs (AMD EPYC).", "rev-vdW-DF2 single point and bands with spin–orbit coupling in VASP (18 atoms): 1,702 s on 32 vCPUs (Intel Xeon).", "optB86b-vdW relaxation in VASP, 2 runs (3 atoms): 59 to 67 s each on 8 vCPUs (AMD EPYC).", "optB86b-vdW relaxation in VASP (18 atoms): 546 s on 16 vCPUs (AMD EPYC).", "optB86b-vdW single point and bands in VASP (18 atoms): 416 s on 32 vCPUs (Intel Xeon).", "LDA relaxation in VASP, 2 runs (3 atoms): 29 to 36 s each on 8 vCPUs (AMD EPYC, Intel Xeon).", "LDA relaxation in VASP (18 atoms): 515 s on 16 vCPUs (AMD EPYC).", "LDA single point and bands in VASP (18 atoms): 258 s on 32 vCPUs (AMD EPYC).", "r²SCAN+rVV10 single points with spin in VASP (18 atoms): 2,178 s on 16 vCPUs (AMD EPYC).", "r²SCAN+rVV10 single points of the layers, together and alone, in VASP (18 atoms): 580 s on 16 vCPUs (AMD EPYC).", "HSE06-D3(BJ) single point in VASP (18 atoms): 1,815 s on 32 vCPUs (AMD EPYC)."]}